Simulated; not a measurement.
{"film": "amorphous In–Ga–Zn oxide (In:Ga:Zn = 3:1:1)", "defect": "one H in an oxygen vacancy", "series": "Single H atoms in oxygen vacancies in amorphous In–Ga–Zn oxide (In:Ga:Zn = 3:1:1), from site to site", "method": "Plane-wave PAW DFT in our DFT code, at the one k-point (¼, ¼, ¼) and at the film's own fixed lattice. r²SCAN found the structures, with the middle of a smooth cutoff at 330 eV in the searches and then at 540 eV. HSE06, DD-PBE0 and HISS are single points at those structures, at 510 eV. DD-PBE0 has 1/ε∞ = 0.26 of exact exchange, by the film's calculated ε∞, and HISS is a double range-separated hybrid. An even number of electrons was relaxed without spin, and then tested for a lower magnetic state in r²SCAN, but in the hybrids only at saddles with a narrow gap. \"HSE06, relaxed\" is no single point, but has each structure converged again in HSE06. At each charge DFT relaxed starting structures about the site, and for a full shell that stayed there a learned potential proposed more. The lowest form at the site was taken, which needn't be the lowest in the cell. Where hops were searched, it then settled, step by step, into any lower minimum that it reaches with its electrons kept, either over less than 0.2 eV or, if that minimum is no hop away, by a way no higher than its lowest hop. Values are for the settled form unless they say otherwise. Only forms with the H on metal were searched, and a hydroxyl beside trapped electrons may lie lower. Further electrons count as the defect's if a metal within 4.2 Å of the H has a good share of them, so their trap may be a new bond beside it. Some starts at −1 moved metals or an O by 1 to 3 Å to make room for one, and how fast such a form arises is unknown. The learned potential followed up only the first round of those starts, and only where that gave a new or lower form. A formation energy has the Fermi level at the conduction edge, counts O from ½O₂ and H from ½H₂ at rest, and has Kumagai and Oba's correction for a charge's images. A level (q/q′) is the Fermi level at which those charges tie. Levels are counted from the same method's conduction edge in the perfect cell, with its atoms at rest, so a negative one is in the gap and a positive one in the band. That edge is at Γ, from a 2×2×2 mesh. Electrons that spread over more than a quarter of the atoms are the band's, and give no value. Atoms' shares and charges, lengths and harmonic wavenumbers are r²SCAN's. A free energy adds the ideal gas and three modes for each atom that comes or goes, and no other change in the film's vibrations or edges. To see whether the glass itself had relaxed, each full shell's form was undone, with any missing O put back in the best of up to 25 holes. A form one hop away wasn't, and may include such a gain. It's the end of one of the lowest few hops, and others may end lower. In, Ga and Zn count as bonded to O within 2.65, 2.35 and 2.5 Å, and to H within 2.45, 2.2 and 2.25. A bond to O is broken or made if it passes that by 0.15 Å on both sides. Coordinates are in Å from the O, the vacant site, the H or the middle of two H.", "film's_making": "The film is modelled by 8 cubic, periodic and stoichiometric cells of 168 atoms, with no surface and no hydrogen of their own. A learned potential cooled each from a melt, at 10 K/ps from 1,900 to 700 K, at no pressure. r²SCAN relaxed the cells to zero pressure, though a cube keeps a shear stress of about 1 GPa, and aged them: it put a vacancy (neutral, and +2) or a proton at each O, or a hydride beside each metal atom, relaxed, undid that and relaxed again, and kept any form that was over 0.04 eV lower with no O–O or metal–metal bond. A wider search can still find lower ones. A sputtered or ALD film isn't made so, and its structure may differ.", "known_errors": "At 34 sites r²SCAN's search was repeated with twice the effort and another seed. Of their 60 forms, 49 kept their energy within 0.05 eV. Seven came out lower, by up to 0.4 eV (about 30% of r²SCAN's gap), and four higher, by up to 0.75. Forms in five compositions were relaxed again in cells eight times as large, in r²SCAN at the lower cutoff and with no new search. Some bare vacancies then gave their electrons to the band, and fell by 0.4 to 1.5 eV (30% of r²SCAN's gap or more), so the small cell can hold forms that a film wouldn't. They were all three neutral ones whose filled level lay within 0.3 eV of the conduction edge, three of 13 from there to 0.7, and seven of nine at +1 within 0.6, but none of 13 deeper forms. With electrons kept at the defect, 39 levels moved by 0.05 eV (root mean square; 4% of that gap), and 81 formation energies by 0.06, but 20 others, in which more than five atoms move over 0.5 Å, by 0.18 (15%). At the same structures, 16 r²SCAN levels differed in VASP by 0.04 eV, and 40 formation energies by 0.07 (root mean squares; 3 and 5% of the gap). From each method's conduction edge, 29 levels lay on average 0.57 eV higher in r²SCAN than in the RPA with G₀W₀'s edge, and 0.40 higher in HSE06 (19 and 14% of G₀W₀'s gap). DD-PBE0's and HISS's differed from the RPA's by 2 and 5% of it (root mean squares), though their gaps are 17% wider. Those tests were made before starts that rearrange the film were added at −1. With about twice the starts, that form's energy then stayed within 0.05 eV at 11 of 16 sites, fell at two, by up to 0.7 eV (about half of r²SCAN's gap), and rose at three, by up to 0.5. In cells eight times as large, 20 forms with two electrons trapped beside one H were relaxed again too. Five of the nine whose filled level lay over r²SCAN's conduction edge or within 0.3 eV of it gave them to the band, but none of 11 deeper ones. With their electrons kept, their levels moved by 0.05 eV (root mean square; 3% of r²SCAN's gap). ", "lab_check": "We found no measured thermodynamic level or formation energy of this defect in an amorphous film, so those and their trends with composition are unchecked. In crystalline ZnO, r²SCAN makes H on an O site a shallow donor, as is observed. Five of hydrogen's harmonic wavenumbers in crystalline ZnO and In₂O₃ were 5.3% from measured ones in r²SCAN (root mean square, with the stretches' anharmonicity taken out), which just misses our bar of 5%. This defect's two were 8% low and 5% high. HSE06's gap of amorphous InGaZnO₄ is 21% under measured ones, and DD-PBE0's and HISS's are 8 to 9% over.", "cell": {"atoms": "In42 Ga14 Zn14 O98", "side_Å": 12.91, "film's_density_g/cm³": 6.27}, "site": "cell 2, site 160 (In3), an O that was chosen at random, apart from its cell's others", "that_O_in_the_perfect_film": {"its_metals_(and_how_many_O_each_has)": "In at 2.07 Å (5 O), In at 2.07 Å (5 O), In at 2.08 Å (6 O)", "Bader_charge_e": -1.25, "electron's_potential_energy_over_the_mean_at_O_eV": -0.14, "atoms_within_3.5_Å_xyz": "O 0.00 0.00 0.00; In -0.86 0.54 1.80; In -0.42 -1.86 -0.82; In 2.03 0.17 -0.43; O 1.54 -1.83 -1.56; O 0.56 -0.90 2.66; O -2.02 2.06 0.69; O 1.59 1.00 -2.45; O -0.84 -1.15 -2.76; O -2.21 -2.52 -0.01; O 3.17 -0.10 1.41; O 0.87 3.32 0.51; O -3.04 0.29 -1.65; Ga -1.74 0.40 -2.99"}, "cell's_gap_eV": {"r²SCAN": 1.07, "HSE06": 2.12, "DD-PBE0": 2.9, "HISS": 3.01, "HSE06, relaxed": 2.19}, "calculated_static_permittivity_in_the_correction": 13.9, "charges": [{"charge": "+1", "starting_structures": "27", "hydrogen_is": "H on metal", "hydrogen": [{"nearest_O_Å": 2.475, "its_metals": "In at 1.82 Å (4 O), In at 1.99 Å (4 O)", "Bader_charge_e": -0.43}], "from_the_chosen_site_Å": 0.9, "film's_change": {"furthest_move": "O by 1.35 Å", "move_over_0.5_Å": "1 O and 1 In", "bonds_broken": "1 In–O", "bonds_made": "1 In–O"}, "atoms_within_3.5_Å_xyz": "H 0.00 0.00 0.00; In 0.33 -1.61 -0.76; In -0.18 0.88 1.78; O 1.77 0.21 1.71; O -1.15 2.37 0.61; O -1.41 -2.45 0.02; O -2.25 0.55 -1.65; O 0.01 -0.88 -2.72; In 2.93 0.37 -0.12; O 2.35 -1.47 -1.24; O -1.10 -0.74 2.80; Ga -0.92 0.65 -2.96; Ga -1.98 -1.99 1.71; O 2.35 1.19 -2.26", "H's_wavenumbers_cm⁻¹": [1595, 777, 535], "formation_energy_eV": {"r²SCAN": 3.25, "HSE06": 3.38, "DD-PBE0": 3.74, "HISS": 4.14, "HSE06, relaxed": 3.4}, "of_which_the_images'_correction_in_r²SCAN_eV": 0.1, "a_lower_form_one_hop_away": {"hop": "from H on metal to a hydroxyl", "barrier_in_r²SCAN_eV": 0.58, "formation_energy_eV": {"r²SCAN": 2.4, "HSE06": 2.43, "DD-PBE0": 2.81, "HISS": 3.33, "HSE06, relaxed": 2.47}}, "to_add_for_a_free_energy_eV": {"for its O, against 0.2 bar of O₂": {"100 °C": -0.39}, "for its H, against 0.05 bar of H₂": {"100 °C": 0.29}, "note": "Those two gases can't be in equilibrium together. In H₂, water sets a far lower potential for O, which wasn't calculated."}}, {"charge": "0", "starting_structures": "11, of which 4 gave electrons to the conduction band", "hydrogen_is": "H on metal", "hydrogen": [{"nearest_O_Å": 2.785, "its_metals": "In at 1.83 Å (5 O), In at 1.97 Å (4 O)", "Bader_charge_e": -0.43}], "trapped_electrons": {"of_the_highest_filled_level": "In with 4 O has 28% (and gains 0.46 e)"}, "from_the_chosen_site_Å": 0.84, "film's_change": {"furthest_move": "O by 0.17 Å"}, "trapped_electrons'_Kohn–Sham_level_eV": {"r²SCAN": 0.23, "HSE06": -0.14, "DD-PBE0": -0.83, "HISS": -0.59, "HSE06, relaxed": -0.28}, "formation_energy_eV": {"r²SCAN": 4.03, "HSE06": 3.98, "DD-PBE0": 4.02, "HISS": 4.4, "HSE06, relaxed": 3.98}}, {"charge": "−1", "starting_structures": "66, of which 24 gave electrons to the conduction band, 5 trapped their charge elsewhere in the film and 2 went to another place or bonding", "hydrogen_is": "H on metal", "hydrogen": [{"nearest_O_Å": 2.557, "its_metals": "In at 1.80 Å (5 O), In at 2.02 Å (4 O)", "Bader_charge_e": -0.43}], "trapped_electrons": {"of_the_highest_filled_level": "In with 4 O has 26% (and gains 0.78 e), In with 4 O has 11% (and gains 0.36 e)", "closest_of_those_metals": "In–In at 2.99 Å, against 3.58 in the perfect film"}, "from_the_chosen_site_Å": 1.49, "film's_change": {"furthest_move": "Zn by 0.60 Å", "move_over_0.5_Å": "1 Zn", "bonds_broken": "1 Zn–O", "bonds_made": "1 Zn–O"}, "atoms_within_3.5_Å_xyz": "H 0.00 0.00 0.00; In 1.24 -0.90 -0.94; In -1.62 -0.75 0.96; O 0.07 2.55 -0.06; O 2.48 1.11 -0.85; O 2.45 -1.17 0.86; O -0.19 -2.03 2.05; O -2.77 0.93 -0.04; O -1.38 0.80 2.54; O 0.74 -0.05 -2.98; O 1.67 1.22 2.34; In -0.12 2.52 2.03; In 1.35 -0.95 2.90; Ga 1.59 2.74 -1.06; Zn 3.13 0.73 1.02; In -1.40 -2.84 -1.17; O 0.67 -2.78 -2.00", "H's_wavenumbers_cm⁻¹": [1493, 900, 557], "trapped_electrons'_Kohn–Sham_level_eV": {"r²SCAN": 0.02, "HSE06": -0.49, "DD-PBE0": -1.2, "HISS": -0.97, "HSE06, relaxed": -0.56}, "formation_energy_eV": {"r²SCAN": 4.47, "HSE06": 4.23, "DD-PBE0": 3.93, "HISS": 4.37, "HSE06, relaxed": 4.18}, "of_which_the_images'_correction_in_r²SCAN_eV": 0.08, "to_add_for_a_free_energy_eV": {"for its O, against 0.2 bar of O₂": {"100 °C": -0.39}, "for its H, against 0.05 bar of H₂": {"100 °C": 0.3}, "note": "Those two gases can't be in equilibrium together. In H₂, water sets a far lower potential for O, which wasn't calculated."}}], "level_(+1/−1)_from_the_conduction_edge_eV": {"r²SCAN": 0.61, "HSE06": 0.42, "DD-PBE0": 0.1, "HISS": 0.11, "HSE06, relaxed": 0.39}, "that_level_with_the_lower_forms_one_hop_away_eV": {"r²SCAN": 1.03, "HSE06": 0.9, "DD-PBE0": 0.56, "HISS": 0.52, "HSE06, relaxed": 0.85}, "stable_charge_at_the_conduction_edge,_before_any_hop": {"r²SCAN": "+1", "HSE06": "+1", "DD-PBE0": "+1", "HISS": "+1", "HSE06, relaxed": "+1"}, "those_methods_agree_on_it": true, "formation_energy_of_this_site's_vacancy_with_no_H,_before_any_settling_elsewhere,_by_charge_eV": {"+2": {"r²SCAN": 3.29, "HSE06": 3.65, "DD-PBE0": 4.37, "HISS": 4.96, "HSE06, relaxed": 3.69}, "0": {"r²SCAN": 3.41, "HSE06": 3.29, "DD-PBE0": 3.33, "HISS": 3.85, "HSE06, relaxed": 3.28}}, "energy_of_filling_it_from_H₂,_for_each_H,_with_electrons_at_the_conduction_edge_eV": {"from charge 0 to +1": {"r²SCAN": -0.16, "HSE06": 0.1, "DD-PBE0": 0.41, "HISS": 0.29, "HSE06, relaxed": 0.12}, "from charge +2 to +1": {"r²SCAN": -0.04, "HSE06": -0.26, "DD-PBE0": -0.63, "HISS": -0.82, "HSE06, relaxed": -0.28}}, "notes": ["At charge 0, in r²SCAN, HSE06, HISS and relaxed HSE06, the highest filled level lies over the conduction edge or within 0.6 eV of it, so in a larger cell the band may take its electrons.", "At charge −1, in r²SCAN, the highest filled level lies over the conduction edge or within 0.3 eV of it, so in a larger cell the band may take its electrons."], "note_on_the_runs": "A run of rough relaxations has up to four, with the time of all and the steps of the longest.", "run_times": ["rough r²SCAN relaxations of a search, in our DFT code, 13 runs (168 atoms): 69 to 336 s each on 8 vCPUs (AMD EPYC).", "relaxations with a learned potential, and not DFT, 2 runs (168 atoms): 6 s each on one shared H100.", "rough r²SCAN relaxations of a search, in our DFT code, 28 runs (168 atoms): 81 to 1,649 s each on 4 vCPUs (AMD EPYC, Intel Xeon).", "r²SCAN relaxation and single point, in our DFT code, 4 runs (168 atoms): 161 to 689 s each on 8 vCPUs (AMD EPYC, Intel Xeon).", "single points in HSE06, DD-PBE0, HISS, with the search for lower states, in our DFT code, 2 runs (168 atoms): 51 to 60 s each on one H200.", "HSE06 relaxation and single point, in our DFT code, 2 runs (168 atoms): 28 s each on one H200.", "r²SCAN force constants by finite differences, in our DFT code, 3 runs (168 atoms): 238 to 250 s each on 8 vCPUs (AMD EPYC).", "single points in HSE06, DD-PBE0, HISS, with the search for lower states, in our DFT code, 2 runs (168 atoms): 43 to 132 s each on one H100.", "HSE06 relaxation and single point, in our DFT code, 2 runs (168 atoms): 25 to 74 s each on one H100.", "the molecule O₂ in each method, in our DFT code (2 atoms): 46 s on one H200.", "the molecule H₂ in each method, in our DFT code (2 atoms): 46 s on one H200.", "r²SCAN relaxation and single point, in our DFT code (168 atoms): 20 s on one H200.", "single points in r²SCAN, HSE06, DD-PBE0, HISS, with the search for lower states, in our DFT code (168 atoms): 138 s on one H200.", "single points in HSE06, with the search for lower states, in our DFT code (168 atoms): 41 s on one H200."]}